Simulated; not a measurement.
{"formula": "Ag2FeGeSe4", "space_group": "Pmn2_1", "property": "magnetic ground state among collinear orders", "method": {"name": "r²SCAN", "program": "dft", "known_error": "On insulators without a U in our tests, it told rightly whether a magnet has a net moment or is an antiferromagnet in 124 of 135, missed measured ordered moments by 0.4 μB on average, and gave an order to 9 of 22 that really have none."}, "notes": ["The moments are spins alone, and a site's is that within a sphere whose radius is about 0.4 of its atom's shortest bond.", "A label such as Se1 counts that element's sites, in the structure's order."], "caution": "Some of these results are doubtful; see the notes after them.", "values": {"magnetic_order": "antiferromagnetic", "kind_of_order_is_decided_in_this_method": true, "net_moment_μB_per_formula_unit": 0.0, "site_moments_μB": {"Fe": [3.3, -3.3], "Se1": [0.03, -0.03], "Se2": [0.05, -0.05], "Se3": [0.03, -0.03]}, "list_of_orders": [{"order": "the ground state's order (spins opposed in half of the Fe–Fe pairs at 5.70 Å, none at 6.83 Å and 2/3 at 7.29 Å)", "energy_meV_per_magnetic_atom": -10.3}, {"order": "spins opposed in none of the Fe–Fe pairs at 5.70 Å, none at 6.83 Å and all at 7.29 Å", "energy_meV_per_magnetic_atom": -8.7}, {"order": "spins opposed in half of the Fe–Fe pairs at 5.70 Å, none at 6.83 Å and 1/3 at 7.29 Å", "energy_meV_per_magnetic_atom": -6.9}, {"order": "spins opposed in half of the Fe–Fe pairs at 5.70 Å, all at 6.83 Å and 1/3 at 7.29 Å", "energy_meV_per_magnetic_atom": -5.8}, {"order": "spins opposed in all of the Fe–Fe pairs at 5.70 Å, none at 6.83 Å and 1/3 at 7.29 Å", "energy_meV_per_magnetic_atom": -4.4}, {"order": "parallel spins", "energy_meV_per_magnetic_atom": 0}]}, "structure": {"cell": {"a": 7.965, "b": 7.291, "c": 6.826}, "sites": [["Ag", "4b", 0.2434, 0.1767, 0], ["Fe", "2a", 0, 0.3471, 0.474], ["Ge", "2a", 0, 0.6624, 0.982], ["Se", "2a", 0, 0.367, 0.8324], ["Se", "2a", 0, 0.649, 0.3327], ["Se", "4b", 0.2525, 0.1718, 0.3829]], "relaxed_in": "r²SCAN", "starting_structure": "a calculated one from the Materials Cloud three-dimensional crystals database, as copied in the data set Massive Atomic Diversity"}, "ground_state": {"method": "r²SCAN", "program": "dft", "energy_above_hull_meV_per_atom": 19}, "notes_on_the_results": {"notes": ["By their coarse meshes of k-points, the list's energies can be several meV off.", "Spins are opposed in half of the Fe–Fe pairs at 5.70 Å and in none at 6.83 Å. The spins form (110) layers 1.0 to 4.3 Å apart, two up and two down.", "This is the lowest state found from nine collinear starts. The list's distances and energies, per Fe, are from rougher runs with fewer k-points, on the structure relaxed from parallel spins. With the full k-points, and relaxed only where that promised a gain, this state lies 9.5 meV per Fe below parallel spins. Relaxing this order promised next to no gain, so its structure is the one to which the parallel start relaxed. The list leaves out further states, from −4.2 up.", "Without a U, the gap in r²SCAN of a compound with moments on an open d shell can be several times too narrow."]}}